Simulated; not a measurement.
{"formula": "RbNaPuCl6", "space_group": "P-31c", "property": "effective masses", "method": {"name": "r²SCAN+rVV10 without spin–orbit coupling or phonons, as the bare bands' conductivity masses, averaged over each edge's carriers at 300 K", "program": "The DFT code and BoltzTraP2 26.3.1"}, "notes": ["A carrier's mass is the harmonic mean over directions.", "The distance to the next band is the least at one k-point, among the states within 0.1 eV of the edge.", "The masses are averaged over magnetic domains.", "A density-of-states mass is that of one band with both spins which would hold as many carriers.", "The moments are held in their order, which a real crystal may have lost at 300 K. Another order, even of nearly the same energy, can halve or double a heavy mass.", "Values are capped at 50 mₑ. A heavier mass is only rough, and the interpolation's noise can make it far too light.", "In reality an actinide's 5f bands are much changed by spin–orbit coupling and by correlation, which are left out, so the figures for any edge that is made of them are only a rough guide.", "The remaining notes are on the crystal's structure and ground state.", "A partly filled 5f shell has several states in r²SCAN, and a calculation can end in one that is up to 0.1 eV per atom above the lowest, with another gap and another ranking of the magnetic orders.", "r²SCAN puts the filled 5f levels of plutonium too high and the empty ones too low, so the real gap may be much wider than r²SCAN's, as it was by 1.5 to 2 eV in our tests of three dioxides.", "r²SCAN+rVV10 can choose the wrong magnetic order, or give one to a crystal that really has none."], "caution": "Some of these results are doubtful; see the notes after them.", "values": {"electron_mass_mₑ": "over 50", "electron_masses_by_direction_mₑ": {"in the ab plane": "over 50", "along c": "over 50"}, "electron_density_of_states_mass_mₑ": 16, "effective_density_of_conduction_states_at_300_K_per_cm3": 1.7e+21, "conduction_bottom_at": "M", "distance_to_the_next_conduction_band_of_its_spin_eV": 0.0, "distance_to_the_conduction_bottom_of_the_other_spin_eV": 1.02, "hole_mass_mₑ": 12, "hole_masses_by_direction_mₑ": {"in the ab plane": 8.6, "along c": 47}, "hole_density_of_states_mass_mₑ": 5.4, "effective_density_of_valence_states_at_300_K_per_cm3": 3.2e+20, "valence_top_at": "Γ", "distance_to_the_next_valence_band_of_its_spin_eV": 0.0, "distance_to_the_valence_top_of_the_other_spin_eV": 0.8}, "structure": {"cell": {"a": 7.073, "c": 13.474}, "sites": [["Rb", "2b", 0, 0, 0], ["Na", "2c", "1/3", "2/3", 0.25], ["Pu", "2d", "2/3", "1/3", 0.25], ["Cl", "12i", 0.0178, 0.38, 0.6395]], "relaxed_in": "r²SCAN+rVV10", "starting_structure": "a calculated one from the Alexandria database"}, "ground_state": {"method": "r²SCAN+rVV10", "program": "dft", "energy_above_hull_meV_per_atom": 24, "magnetic_order": "ferromagnetic", "kind_of_order_is_decided_in_this_method": false}, "notes_on_the_results": {"notes": ["Electrons, whose edge lies at M: 55 mₑ in the ab plane and 820 along c, with a harmonic mean of 80. Their density-of-states mass, that of one band with both spins which would hold as many carriers as all their valleys do, is 16.3 mₑ. At the edge's own wavevector, the next band of its spin lies 0.01 eV higher. Among the states within 0.1 eV of the edge, that vertical distance falls to zero. The other spin's edge lies about 1.02 eV higher.", "The gap of these bands, 1.23 eV, is well under HSE06's, 2.96, so their edges may be other states than the real ones, or have other shapes.", "A check of the slopes at some points suggests that the interpolation makes the electrons about 9% too heavy.", "The remaining notes are on the crystal's structure and ground state.", "The ground state's moments on plutonium are the spins alone, without the orbital moments that spin–orbit coupling brings. The real moments on plutonium, and their order, may be quite different, or they may vanish.", "The magnetic order is undecided, since the lowest states are too close to rank with confidence.", "A distortion to a lower symmetry strains the crystal by up to 1.6% and shifts atoms by up to 0.05 Å, which is averaged out in the structure that is given."], "on_the_method": {"known_error": "We have no test on magnets or on bands as narrow as its electrons' and holes', whose masses depend strongly on the functional, and whose real carriers often hop as small polarons."}}, "run_times": {"this_property": ["r²SCAN+rVV10 single point with band energies, 5 runs (18 atoms, 96 k-points, spin-polarised): from 2.8 min (bands at 56 k-points) to 5.6 min (bands at 320 k-points) on 16 vCPUs (Intel Xeon), summing to 19 min.", "BoltzTraP2, band interpolation and Boltzmann transport (18 atoms, 12 bands, 109 irreducible k-points): 4 s on 4 vCPUs (AMD EPYC).", "Together these used 5.1 vCPU-hours."]}}